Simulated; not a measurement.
{"material": "amorphous Al₅₂Ta₁₈Ti₁₇Si₁₃ oxide", "nominal_atomic_percent": {"Al": 18.37, "O": 64.66, "Si": 4.59, "Ta": 6.36, "Ti": 6.01}, "how_its_cells_were_made": "The learned potential PET-MAD-S 1.6 cooled 6 melts of about 100 atoms (starting temperature 3000 to 3300 K) at 66 to 73 K/ps, with its pressure corrected to DFT's, to 45% of their starting temperature, and then to 300 K in a few ps. VASP, in r²SCAN+rVV10 without spin, then relaxed each glass's atoms and volume at 0 K. Springs kept the hot anions from pairing. So fast a quench leaves more disorder than a real glass has, and the composition may really crystallise or unmix.", "cell": "Number 3 of 6. One cell's values scatter about the glass's.", "atoms_in_the_cell": {"Al": 18, "O": 64, "Si": 5, "Ta": 6, "Ti": 6}, "structure": {"method": "A learned potential's quench, last relaxed in r²SCAN+rVV10 by our DFT code.", "cubic_cell_side_angstrom": 10.309, "positions_angstrom": {"Al": [[9.3, 0.31, 10.11], [4.6, 2.91, 9.74], [5.48, 0.62, 7.61], [10.11, 4.26, 0.07], [3.59, 8.67, 8.93], [9.15, 4.05, 5.71], [9.52, 7.08, 1.08], [8.3, 6.08, 8.48], [1.13, 8.32, 4.09], [2.09, 6.05, 1.61], [6.27, 0.06, 10.07], [6.1, 2.68, 5.64], [7.94, 4.77, 3.4], [1.2, 4.89, 4.38], [3.5, 6.68, 4.28], [8.12, 9.17, 7.56], [4.96, 4.96, 1.69], [7.08, 9.93, 5.22]], "O": [[8.46, 4.9, 7.14], [2.78, 7.5, 0.85], [8.94, 7.05, 9.78], [3.11, 4.65, 1.24], [3.13, 1.38, 2.28], [2.58, 8.01, 5.12], [9.52, 9.65, 8.58], [10.1, 7.26, 4.43], [4.06, 7.02, 8.56], [9.72, 4.37, 4.03], [4.04, 9.21, 2.52], [4.38, 2.93, 6.12], [6.78, 10.01, 8.38], [4.32, 6.4, 2.65], [5.06, 7.27, 4.94], [1.89, 3.58, 3.34], [6.77, 8.55, 6.38], [2.74, 4.44, 7.57], [8.46, 4.53, 9.65], [0.79, 9.62, 5.37], [0.42, 2.99, 1.23], [9.18, 8.4, 2.23], [6.26, 0.86, 1.46], [5.4, 6.18, 0.4], [8.56, 6.19, 2.43], [8.24, 3.36, 2.13], [1.83, 6.32, 3.33], [0.46, 8.39, 0.24], [8.92, 7.54, 7.44], [2.86, 2.45, 9.95], [0.83, 6.26, 8.23], [9.44, 0.65, 1.67], [5.04, 8.96, 10.15], [4.95, 4.41, 8.97], [6.72, 2.77, 7.45], [0.62, 4.62, 6.12], [8.08, 8.9, 4.12], [6.59, 8.24, 2.04], [1.88, 8.67, 8.01], [6.07, 9.99, 3.74], [0.46, 3.8, 8.77], [5.36, 2.23, 3.8], [7.68, 6.35, 4.64], [0.03, 1.65, 4.38], [6.06, 0.89, 5.97], [8.59, 0.02, 6.2], [0.47, 5.71, 0.92], [6.24, 4.55, 2.81], [1.46, 9.11, 2.54], [2.65, 9.8, 10.22], [7.84, 9.68, 0.36], [5.23, 5.25, 6.47], [1.5, 0.92, 7.17], [3.42, 0.24, 5.07], [5.17, 3.23, 1.08], [7.88, 1.28, 3.43], [5.24, 1.38, 9.23], [9.41, 2.53, 6.73], [7.5, 3.63, 4.93], [6.57, 6.47, 8.24], [3.94, 9.96, 7.68], [3.05, 5.15, 5.11], [0.63, 1.0, 9.86], [8.45, 1.77, 9.53]], "Si": [[3.83, 4.4, 6.35], [5.19, 5.99, 9.05], [1.82, 8.86, 1.0], [8.72, 7.42, 3.63], [1.17, 4.79, 7.67]], "Ta": [[8.33, 3.08, 8.24], [7.75, 9.88, 2.34], [4.92, 7.92, 1.48], [2.29, 2.92, 1.68], [4.36, 0.51, 3.56], [6.38, 6.71, 6.01]], "Ti": [[0.09, 7.93, 8.62], [10.22, 0.88, 6.0], [2.07, 0.96, 9.02], [9.48, 2.11, 2.8], [6.49, 2.6, 2.37], [2.4, 9.52, 6.36]]}}, "density": {"method": "The volume that VASP's r²SCAN+rVV10 gave after the learned potential's quench.", "known_error": "It was 4% from the measured density (root mean square) in 45 oxide glasses and dense films.", "g_per_cm3": 4.58}, "thermal_conductivity": {"method": "Calculated by the harmonic theory of Allen and Feldman, in r²SCAN+rVV10 without spin, by our plane-wave PAW DFT code. That relaxed the cell's atoms again at its volume, to 0.003 eV/Å, and found its force constants by perturbation theory, at 500 eV and Γ. They were interpolated to 4×4×4 wavevectors, with the long-ranged forces of the Born charges. A mode's diffusivity sums its couplings to the others by the heat flux, and we gave that sum's delta function a Gaussian's standard deviation of 1.4 meV, which is four spacings of the lower half of the modes. The modes have Bose–Einstein statistics, and the structure is frozen at every temperature. Anharmonicity, the long free paths of sound waves, any electrons' heat and a film's interfaces are left out.", "known_error": "It usually reads low, and it failed its check on films. For about 55 bulk oxide glasses at room temperature, it gave a median 0.8 of the measured value, and 0.65 to 1.1 for eight in ten. About a quarter of those were measured as diffusivities, which we multiplied by our own heat capacities. For 19 oxide and nitride films the median was 0.8 too, but that range was 0.5 to 1.6, and it predicted the changes between one laboratory's films no better than assuming none. In–Zn and In–Ga–Zn oxides read 0.45 to 0.75, and no oxide of Hf or Zr could be checked. Other temperatures are nearly unchecked, and the cold values can be much lower still, as Si₃N₄'s was at 100 K.", "at_300_k_w_per_m_k": 1.08, "along_x_y_and_z_at_300_k_w_per_m_k": [1.1, 1.03, 1.12], "by_temperature_w_per_m_k": {"100 K": 0.42, "150 K": 0.657, "200 K": 0.842, "250 K": 0.98, "300 K": 1.08, "400 K": 1.21, "500 K": 1.29, "600 K": 1.34}}, "dielectric_response": {"method": "Perturbation theory in r²SCAN+rVV10 by our DFT code, on a shifted 2×2×2 mesh, with the ions' part from the harmonic modes at Γ. One soft mode can dominate that part in a cell.", "known_error": "These weren't themselves checked against measurements. In 356 oxide cells both constants were a median 2% above those of a method in VASP, whose static constant erred by about 25% against measured oxides. That one was 1.6 to 1.8 times too high for five of nine films with much La or Zr, and only 0.4 to 0.6 of the four highest measured constants, those of Nb₂O₅, SrTa₂O₆, LaLuO₃ and a bismuth borate.", "electronic_dielectric_constant": 3.64, "static_dielectric_constant": 11.5, "mean_born_charges_e": {"Al": 3.06, "O": -2.07, "Si": 3.58, "Ta": 5.36, "Ti": 4.59}}, "run_times": ["r²SCAN+rVV10 relaxation, perturbation theory with a field and Allen–Feldman sums in our DFT code (99 atoms): 396 s on 16 vCPUs (AMD EPYC)."]}